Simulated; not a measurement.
{"formula": "Bi2Se3", "space_group": "Pnma", "property": "point defect", "of": {"defect": "interstitial Bi"}, "method": {"name": "HSE06 supercell at one k-point, with the atoms held where r²SCAN+rVV10 left them after a search in PBEsol, and corrected for its size", "program": "VASP 6.6.1, with our DFT code for the band gap and the permittivities, and pydefect 0.10.1 for the correction", "known_error": "This sort of defect wasn't checked systematically, but donors' levels deeper than 0.1 eV were 0.3 eV from measured ones on average, and anion vacancies' 0.5 eV."}, "notes": ["Charges from +3 to +1 were calculated, in a supercell of 60 atoms whose images lie 11.5 Å apart. There, at one mean-value k-point, away from Γ, VASP relaxed 15 defect structures with PBEsol, and then, with r²SCAN+rVV10, the best at each charge that the defect held. A relaxation stops, often at its first step in the second functional, once it is predicted to gain under 4 meV more in the first or 8 meV in the second, and that gain is counted. One that runs out of steps may have up to 50 meV left. The size correction (after Kumagai and Oba) uses a static permittivity of 19 to 109 by axis.", "Only its likeliest places were calculated, so a lower one may have been missed. Only the nearest neighbours are listed, so longer bonds may be left out.", "The remaining notes are on the crystal's structure and ground state.", "A real form can lie above another if it is made at high pressure or temperature. DFT can also misrank two forms, as r²SCAN puts rutile above anatase, and hcp Co above bcc.", "Without spin–orbit coupling, the gap in r²SCAN+rVV10 of a compound of Pb, Bi or Po can be far wider than the real one, as it is in PbTe and Bi₂Te₃.", "With spin–orbit coupling a gap in r²SCAN+rVV10 is usually too narrow, so it needn't be nearer the real one than the gap without."], "caution": "Some of these results are doubtful; see the notes after them.", "structure": {"cell": {"a": 11.963, "b": 4.121, "c": 11.541}, "sites": [["Bi", "4c", 0.0147, 0.25, 0.171], ["Bi", "4c", 0.3449, 0.25, 0.9614], ["Se", "4c", 0.0534, 0.25, 0.633], ["Se", "4c", 0.2161, 0.25, 0.3027], ["Se", "4c", 0.3745, 0.25, 0.5531]], "relaxed_in": "r²SCAN+rVV10", "starting_structure": "a measured one from the Crystallography Open Database"}, "values": {"host_band_gap_eV": 1.53, "stable_charges": null, "transition_levels": [{"charges": "+3/+1", "above_valence_band_eV": 1.02, "below_conduction_band_eV": 0.51}, {"charges": "+1/0", "above_valence_band_eV": null, "below_conduction_band_eV": null}]}, "ground_state": {"method": "r²SCAN+rVV10", "program": "our DFT code", "energy_above_hull_meV_per_atom": 11, "magnetic_order": "none"}, "notes_on_the_results": {"notes": ["VASP then ran HSE06 on three of the defect's structures and on the perfect cell, with the atoms held. Those are the states that were stable in r²SCAN or might become so, and the hybrid hasn't tested any other charge. The valence-band top is the perfect cell's highest level, moved by r²SCAN's step from its k-point to the true top, and the gap of 1.5 eV is HSE06's by our DFT code. These values leave out spin–orbit coupling, which narrows the ground state's gap by 0.48 eV.", "The study in r²SCAN has these doubts. A separate search, for the crystal's doping limits, found this defect lower, with a formation energy at the valence-band top of −1.56 eV at a charge of +5. So which charges are stable isn't settled, nor is any level or energy that this undercuts. No charge more negative than +1 was calculated. The defect may rearrange again to take more carriers, so which of those are stable isn't known. The hybrid ran only on its structures, so a level beside a charge of +5 and 0 isn't settled here either.", "As the Fermi level rises through the gap, the defect's charge seems to go from +3 to +1, then 0. (+3/+1) lies 1.02 eV above the valence-band top and 0.51 eV below the conduction-band bottom. It takes more than one electron at once (negative U), and there the charge +2 lies 0.12 eV higher. (+1/0) is shallow: no supercell had that charge, and a hydrogen-like model with a calculated band mass of 0.41 free-electron masses binds it by under 0.01 eV. No negative state was found to be stable in the gap.", "Counting from the valence-band top, the study from r²SCAN+rVV10's energies, in the same gap, has (+3/+1) at 0.97 eV; (+1/0) shallow, under 0.01 eV from the conduction-band bottom by a hydrogen-like model. Not all of that study's levels are settled.", "At a charge of +3, it has 4 Se at 2.67 to 2.73 Å. At a charge of +1, it has 4 Se at 2.70 to 3.21 Å and 1 Bi at 2.93 Å, and one Bi atom has moved 0.8 Å away from it.", "No run was made at a charge of 0, so a deeper state there isn't ruled out. No run was made at a negative charge, since the search stops where PBEsol shows no level of the defect's own for more electrons, so such a state isn't ruled out. The search stops at a charge of +3, though the defect has more electrons to lose. So a level may be missing where the Fermi level is low.", "The remaining notes are on the crystal's structure and ground state.", "The crystal lies 11 meV per atom above another structure of this formula, a measured one (COD 9011965) in space group R-3m.", "The ground state's band edges weren't searched for again with spin–orbit coupling, so its gap with that may be too wide."]}, "run_times": {"this_property": ["Our DFT code, r²SCAN single point (20 atoms, 20 k-points): 21 s on 4 vCPUs (AMD EPYC).", "Our DFT code, r²SCAN single point (20 atoms, 84 k-points): 16 s on 16 vCPUs (AMD EPYC).", "Our DFT code, r²SCAN single point with band energies, 4 runs (20 atoms, 20 k-points): from 13 s (bands at 22 k-points) to 20 s (bands at 55 k-points) on 16 vCPUs (AMD EPYC), summing to 68 s.", "Our DFT code, r²SCAN single point with band energies (20 atoms, 32 k-points, bands at 4 k-points): 22 s on 4 vCPUs (AMD EPYC).", "Our DFT code, HSE06 single point with band energies (20 atoms, 32 k-points, bands at 5 k-points): 4.8 min on 32 vCPUs (AMD EPYC).", "Our DFT code, r²SCAN DFPT Γ-point phonons, permittivity and Born charges with their ground state (20 atoms, 40 k-points, further k-points of its own for the field's response): 4.8 min on 16 vCPUs (AMD EPYC).", "pydefect, finite-size charge corrections, 21 runs: 2 to 4 s each on 4 vCPUs, summing to 47 s.", "Its runs, timed or not, include those on the perfect crystal, and the semilocal search for the defect's structures."]}}